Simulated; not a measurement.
{"formula": "CsSbF4", "space_group": "Pbam", "property": "point defect", "of": {"defect": "Cs on Sb's site", "site": ["Sb", "4h", 0.2129, 0.499, 0.5]}, "method": {"name": "r²SCAN supercell at one k-point, searched from several starting structures in PBEsol, corrected for its size, and set against HSE06's band edges", "program": "VASP 6.6.1, with our DFT code for the band edges and the permittivity, and pydefect 0.10.1 for the correction"}, "notes": ["The band edges are HSE06's, by our DFT code, 5.8 eV apart. Aligned by the mean electrostatic potential, HSE06's valence-band top lies 0.54 eV below r²SCAN's, and its conduction-band bottom 0.23 eV above r²SCAN's, whose gap is 5.07 eV with the supercell's settings. These values leave out spin–orbit coupling, which narrows the ground state's gap by 0.06 eV. Unless it is said below, a deep level stays put while those edges move, so its depth changes by that edge's shift.", "This Cs has no valence electron left to give once the defect's charge is −2, so at 0 and +2 the further holes are on the host's atoms. Only the nearest neighbours are listed, so longer bonds may be left out.", "The remaining notes are on the crystal's structure and ground state.", "The gap of a halide in r²SCAN is typically 25 to 35% too narrow, by our tests."], "caution": "Some of these results are doubtful; see the notes after them.", "structure": {"cell": {"a": 9.619, "b": 15.702, "c": 6.342}, "sites": [["Cs", "4g", 0.0914, 0.1155, 0], ["Cs", "4h", 0.1384, 0.7624, 0.5], ["Sb", "4g", 0.0292, 0.3712, 0], ["Sb", "4h", 0.2129, 0.499, 0.5], ["F", "4g", 0.112, 0.7182, 0], ["F", "4h", 0.1627, 0.0966, 0.5], ["F", "8i", 0.1106, 0.2949, 0.2236], ["F", "8i", 0.1237, 0.5857, 0.2442], ["F", "8i", 0.1596, 0.9524, 0.2796]], "relaxed_in": "r²SCAN", "starting_structure": "a measured one from the Crystallography Open Database"}, "values": {"stable_charges": null, "transition_levels": null, "formation_energy_with_fermi_level_at_valence_band_top_eV": null, "formation_energy_with_fermi_level_in_mid_gap_eV": null}, "ground_state": {"method": "r²SCAN", "program": "our DFT code", "energy_above_hull_meV_per_atom": 0, "magnetic_order": "none"}, "notes_on_the_results": {"notes": ["Charges from +2 to −2 were calculated, in a supercell of 96 atoms whose images lie 11.5 Å apart. There, at one mean-value k-point, away from Γ, VASP relaxed 18 defect structures with PBEsol, and then, with r²SCAN, the best at each charge that the defect held. A relaxation stops, often at its first step in the second functional, once it is predicted to gain under 4 meV more in the first or 8 meV in the second, and that gain is counted. One that runs out of steps may have up to 50 meV left. The size correction (after Kumagai and Oba) uses a static permittivity of 7.0 to 15.1 by axis. Of two sites it is on the one that is lowest at a charge of −2, by 1.01 eV in PBEsol. Its other charges were started only there, and on another site its levels may differ.", "The defect's levels aren't settled, since at a charge of +2 and 0 a run didn't finish or didn't settle.", "The study goes on without counting those runs of the defect, so none of the numbers below is settled. As the Fermi level rises through the gap, the defect's charge goes from +2 to 0, then −1, then −2. (+2/0) isn't settled: at a charge of +1, its electron might trap itself in so polar a crystal, and no distortion that would trap it was calculated. Whatever that state's energy, the charges +2 and 0 cross 1.57 eV above the valence-band top and 4.28 eV below the conduction-band bottom. The charge of 0 may not be stable at all, since the state at a charge of +1 may lie lower. (0/−1) isn't settled: it comes out 2.30 eV above the valence-band top and 3.54 eV below the conduction-band bottom, but would move towards the trapped hole's level by as much as that one is too deep. The crossing (0/−2) doesn't depend on that, and lies 2.55 eV above the valence-band top. (−1/−2) lies 2.80 eV above the valence-band top and 3.04 eV below the conduction-band bottom: its hole traps itself on a single Sb (one with 5 F neighbours). That comes from the closed shell's own orbital, counted from the band edge, which avoids the self-interaction that spreads such a carrier. This level moves with that edge, so HSE06's shift is no part of its depth. In our tests a carrier that spreads this far over its neighbours came out 0.2 to 0.3 eV too deep in a cell of the usual size.", "At a charge of −2, it has 7 F at 2.70 to 3.24 Å, where Sb had 5 F at 1.94 to 2.28 Å, and lies 0.7 Å off the site, and 2 F atoms have moved 1.6 Å away from the defect's site. At a charge of 0, it has 5 F at 2.66 to 3.25 Å, where Sb had 5 F at 1.94 to 2.28 Å, and lies 0.6 Å off the site, and one F atom has moved 2.3 Å off its site. At a charge of +2, it has 5 F at 2.64 to 3.16 Å, where Sb had 5 F at 1.94 to 2.28 Å, and lies 0.5 Å off the site, and 2 F atoms have moved 2.1 Å off their sites. At a charge of −1 the defect has the trapped hole. 43% of its orbital is on one Sb, with 52% in all on four F nearby. The Sb's 5 bonds to F, of 2.00 to 2.09 Å, shorten by between 0.08 and 0.12 Å. The Sb moves 0.21 Å relative to those neighbours.", "Formation energy, not settled: 1.67 eV with the Fermi level in mid-gap (−0.73 eV at the valence-band top and −4.17 eV at the conduction-band bottom), under the conditions of growth that favour the defect most, with chemical potentials, counted from the elements at 0 K, of −3.26 eV for Cs and −1.34 eV for Sb, in equilibrium with solid Cs₂SbF₅ from the Materials Project and solid CsSbF₆ from the Materials Project. Under the conditions that favour it least, it costs 1.06 eV more. Where the energy is below zero, the defect would form until it had moved the Fermi level.", "At a charge of −1 the defect can capture an electron from the conduction-band bottom, which frees 3.04 eV. Its luminescence isn't settled, since its levels aren't, so these numbers are only for information. The atoms then move, by 5.2 amu^½ Å in mass-weighted distance, and give 1.66 eV to phonons, so the emission peaks at 1.37 eV. Of that relaxation, 0.50 eV is the correction for the cell's size, mostly for the ions' polarisation beyond it. The motion and its forces are only those within the cell. By the forces that set off that motion, the phonons' mean energy is 56 meV, and so the Huang–Rhys factor is 29. That makes the band 0.72 eV wide at half its height in the cold, and 0.81 eV at 300 K. The two states' parabolas cross 0.28 eV up, which is the classical barrier to capture without light. Any error in HSE06's gap passes into these energies.", "At a charge of +2 and 0 at least one starting structure didn't settle, or rearranged the whole cell, and is left out.", "These further numbers aren't settled. A state at a charge of +1 isn't counted, since this method can't put a further, loosely held hole on the same footing as the trapped first one. If it is counted, then by r²SCAN's own states, at +2, +1, 0, −1 and −2, without the trapped one, the metastable (+2/+1) lies 1.97 eV above the valence-band top."], "on_the_method": {"known_error": "This sort of defect wasn't checked systematically, but donors' levels deeper than 0.1 eV were 0.4 eV from measured ones on average, and anion vacancies' 0.6 eV; formation energies were 0.5 eV off for Schottky and Frenkel pairs, nearly all in halides, and a like calculation of neutral oxygen vacancies was 0.8 eV off."}}, "run_times": {"this_property": ["Our DFT code, r²SCAN single point (48 atoms, 12 k-points): 34 s on 4 vCPUs (Intel Xeon).", "Our DFT code, HSE06 single point with band energies (48 atoms, 6 k-points, bands at 3 k-points): 5.5 min on 32 vCPUs (Intel Xeon).", "Our DFT code, r²SCAN single point with band energies (48 atoms, 30 k-points, bands at 4 k-points): 24 s on 16 vCPUs (Intel Xeon).", "Our DFT code, r²SCAN DFPT Γ-point phonons, permittivity and Born charges with their ground state (48 atoms, 12 k-points, further k-points of its own for the field's response): 5.9 min on 16 vCPUs (Intel Xeon).", "pydefect, finite-size charge corrections, 25 runs: 2 to 4 s each on 4 vCPUs, summing to 63 s.", "Its runs, timed or not, include those on the perfect crystal, and any on an element, but not those behind its hull of competing phases."]}}